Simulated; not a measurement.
{"formula": "La3Zn2Ge4", "space_group": "C2/m", "property": "electric field gradients and quadrupole couplings", "method": {"name": "r²SCAN", "program": "dft", "known_error": "In our tests on 74 crystals, 83 quadrupole couplings of various elements lay typically 10% from the measured ones, and within 25% four times in five, though small ones can be far off."}, "notes": ["The gradients are for atoms at rest. Vzz is the tensor's principal value of largest size. A coupling is the size of eQVzz/h, for the isotope's tabulated quadrupole moment Q (Stone, IAEA, INDC(NDS)-0833, 2021). A site's number counts its element's sites in the structure's order."], "caution": "Some of these results are doubtful; see the notes after them.", "structure": {"cell": {"a": 11.702, "b": 4.282, "c": 8.802, "beta": 111.03}, "sites": [["La", "2a", 0, 0, 0], ["La", "4i", 0.3825, 0, 0.3166], ["Zn", "4i", 0.3129, 0, 0.6655], ["Ge", "4i", 0.1027, 0, 0.3927], ["Ge", "4i", 0.2828, 0, 0.9439]], "relaxed_in": "r²SCAN", "starting_structure": "a calculated one from the Alexandria database"}, "values": {"sites": {"La1": {"Vzz_1e21_V_per_m2": -0.94, "asymmetry": 0.14, "Vzz_axis": "along a (towards a neighbouring Ge)", "isotope": "139La", "quadrupole_coupling_size_MHz": 4.68, "highest_NQR_line_MHz": 1.0}, "La2": {"Vzz_1e21_V_per_m2": 7.25, "asymmetry": 0.87, "Vzz_axis": "towards a neighbouring La", "isotope": "139La", "quadrupole_coupling_size_MHz": 36.1, "highest_NQR_line_MHz": 7.11}, "Zn": {"Vzz_1e21_V_per_m2": -3.35, "asymmetry": 0.98, "isotope": "67Zn", "quadrupole_coupling_size_MHz": 9.89, "highest_NQR_line_MHz": 2.62}, "Ge1": {"Vzz_1e21_V_per_m2": 2.45, "asymmetry": 0.14, "isotope": "73Ge", "quadrupole_coupling_size_MHz": 11.6, "highest_NQR_line_MHz": 1.93}, "Ge2": {"Vzz_1e21_V_per_m2": -13.0, "asymmetry": 0.46, "isotope": "73Ge", "quadrupole_coupling_size_MHz": 61.5, "highest_NQR_line_MHz": 10.1}}}, "ground_state": {"method": "r²SCAN", "program": "dft", "energy_above_hull_meV_per_atom": 53, "magnetic_order": "none"}, "notes_on_the_results": {"notes": ["At Zn, Ge1 and Ge2, a coarser mesh of k-points may change the gradient by up to a quarter, or by 0.04 × 10²¹ V/m² where it is small.", "Where the asymmetry is near 1, Vzz's sign and axis say little.", "The remaining notes are on the crystal's structure and ground state.", "The crystal lies 53 meV per atom above another structure of this formula, one from Alexandria in space group C2/m too but with its atoms arranged differently."]}, "run_times": {"this_property": ["r²SCAN single point with electric field gradients, 2 runs (9 atoms): 20 s (972 k-points) and 40 s (1,920 k-points) on 16 vCPUs (AMD EPYC)."]}}